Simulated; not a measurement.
{"formula": "Ta2Se2S", "space_group": "P2_1/m", "property": "plasma frequency and Fermi velocity", "method": {"name": "r²SCAN", "program": "The DFT code and BoltzTraP2 26.3.1", "known_error": "In our tests on 28 metals, its plasma frequencies missed the measured ones by 13% in the median and were mostly too high, most of all in the magnets Fe and FeSn, at 1.7 and 2.6 times the measured."}, "notes": ["BoltzTraP2 interpolated the bands from 792 irreducible k-points. The sums over the Fermi surface are at 300 K, without spin–orbit coupling. The plasma frequency is Drude's, unscreened. All electrons are taken to have one mean free path λ, which isn't calculated. Correlations that make electrons heavier are left out."], "structure": {"cell": {"a": 6.478, "b": 3.42, "c": 9.129, "beta": 105.03}, "sites": [["Ta", "2e", 0.1193, 0.25, 0.1363], ["Ta", "2e", 0.3277, 0.25, 0.5086], ["Se", "2e", 0.7244, 0.25, 0.013], ["Se", "2e", 0.9708, 0.25, 0.657], ["S", "2e", 0.5116, 0.25, 0.3054]], "relaxed_in": "r²SCAN", "starting_structure": "a calculated one, made by putting other elements into a structure from the Materials Project or the Crystallography Open Database and relaxing it with the learned potential PET-OMat"}, "values": {"plasma_frequency_eV": 2.01, "rms_fermi_velocity_1e5_m_per_s": 3.02, "resistivity_times_mean_free_path_1e-16_ohm_m2": 40.4, "lowest_plasma_frequency_eV": 1.16, "highest_plasma_frequency_eV": 2.73, "resistivity_times_mean_free_path_along_best_axis_1e-16_ohm_m2": 24.5, "resistivity_times_mean_free_path_along_worst_axis_1e-16_ohm_m2": 93.0}, "ground_state": {"method": "r²SCAN", "program": "dft", "energy_above_hull_meV_per_atom": 19, "magnetic_order": "none"}, "notes_on_the_results": {"notes": ["The plasma frequency is 2.73 eV along b, 1.80 at 4° from [101] and 1.16 at 15° from [10−1], with a root mean square of 2.01. On their own k-mesh, these sums have 0.33 states per eV and atom at the Fermi level.", "The resistivity times λ is 24.5 × 10⁻¹⁶ Ω m² along b, 44.0 at 6° from [101] and 93.0 at 14° from [10−1], with a harmonic mean of 40.4."]}, "run_times": {"this_property": ["r²SCAN single point with band energies, 5 runs (10 atoms, 240 k-points): from 11 s (bands at 114 k-points) to 24 s (bands at 792 k-points) on 16 vCPUs (AMD EPYC), summing to 82 s.", "BoltzTraP2, band interpolation and Boltzmann transport, 3 runs (10 atoms, 4 bands): from 2 s (114 irreducible k-points) to 4 s (792 irreducible k-points) on 4 vCPUs (AMD EPYC), summing to 10 s.", "Together these used 23 vCPU-minutes."]}}